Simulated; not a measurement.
{"title": "Si dissolved in TiC", "series": ["Guests in TiC, between the sites", "Guests in TiC, on the C site", "Guests in TiC, on the Ti site", "Si in conducting carbides, between the sites", "Si in conducting carbides, on a metal's site", "Si in conducting carbides, on a non-metal's site"], "method": "Plane-wave PAW DFT in our DFT code, in a neutral periodic cell of the ideal crystal, of fixed size, at 0 K, with no zero-point energy or spin–orbit coupling. The learned potential PET-OMat-S 1.0 proposed starting structures, and gives none of the values. r²SCAN relaxed them with quicker settings: a 2×2×2 k-mesh, a smearing of 0.2 eV, coarser grids, larger cores for a host's late metals, and plane waves that fade out around 390 eV. r²SCAN's energies are single points at those structures, on a 6×6×6 mesh (interpolated from a coarser one) with that cutoff at 390 eV and a search for lower electronic and magnetic states, and are extrapolated from a smearing of 0.1 eV to none. PBEsol, RPBE and optB86b-vdW gave single points on the coarse mesh, with spin only where r²SCAN has moments and with those structures stretched to each one's own lattice, and take r²SCAN's correction for the mesh.", "definitions": "A solution energy is that of putting one guest atom in the crystal, and is positive where that costs energy. The guest comes from diamond-cubic Si. A removed host atom goes to a reservoir at either of two limits. Each is where the host meets that pure element (hexagonal close-packed Ti; diamond) or, if that comes first, where the other element's vacancies cost nothing. Each method has its own limits, which are named as in r²SCAN. These are outer bounds, which ignore antisites, the host's other compounds and any that the guest would form. A relaxation volume is by how much the defect would swell a free crystal, from the cell's pressure. The strain energy is roughly what that swelling would take off the solution energy, and hasn't been taken off. A route's highest saddle includes the making of any vacancy, and so is its activation energy in equilibrium, along its easiest direction. Routes and sites that aren't listed aren't compared, and may be lower.", "known_errors": "These solution energies haven't been checked against measurements. Interstitials' barriers in compounds haven't been checked against measurements. In compounds, activation energies were on average 51% off the measured ones, and 9 of 10 were too high. That misses our mark for the values. In tests, a final mesh 1.6 times as dense moved 9 solution energies by 0.03 eV on average (0.9% of their size, and 0.06 eV at most). Cells of twice the size moved 15 solution energies by 0.05 eV on average (1.4% of their size, and 0.19 eV at most). VASP in our DFT code's place moved 9 solution energies by 0.01 eV on average (0.3% of their size, and 0.03 eV at most).", "doubts": ["Some of these results are doubtful; see the notes after them."], "host": {"name": "TiC", "structure": "rock salt", "space_group": "Fm-3m (225)", "r²SCAN lattice constants, Å": [4.328, 4.328, 4.328], "r²SCAN bulk modulus, GPa": 263, "supercell": "128 sites, at least 12.24 Å from their images", "formation energy, eV per atom": {"r²SCAN": -1.04, "PBEsol": -0.93, "RPBE": -0.88, "optB86b-vdW": -0.97}, "r²SCAN mean Bader charges, e": {"Ti": 1.79, "C": -1.79}, "r²SCAN chemical potentials, in eV from the pure elements'": {"Ti-rich (where C vacancies cost nothing)": {"Ti": -1.29, "C": -0.8}, "C-rich": {"Ti": -2.09, "C": 0.0}}}, "sites": {"on the Ti site": {"solution energy, eV": {"against pure Ti": {"r²SCAN": 4.49, "PBEsol": 4.12, "RPBE": 4.19, "optB86b-vdW": 4.32}, "Ti-rich (where C vacancies cost nothing)": {"r²SCAN": 3.2, "PBEsol": 2.93, "RPBE": 2.93, "optB86b-vdW": 3.24}, "C-rich": {"r²SCAN": 2.4, "PBEsol": 2.26, "RPBE": 2.43, "optB86b-vdW": 2.38}}, "agreement": "r²SCAN, PBEsol, RPBE and optB86b-vdW put its value against pure Ti from 4.12 to 4.49 eV, a spread of 8% of r²SCAN's value.", "in r²SCAN": {"guest's nearest atoms' distances, Å": {"C": [2.1, 2.1, 2.1, 2.1, 2.1, 2.1]}, "guest's Bader charge, e": 2.74, "guest's Bader volume, Å³": 4.5, "guest's moment, μB": 0.0, "relaxation volume, Å³": -3.2, "those distances in the perfect crystal, Å": {"C": [2.16, 2.16, 2.16, 2.16, 2.16, 2.16]}, "guest's distance from the site, Å": 0.0, "largest move of a host atom, Å": 0.06, "strain energy of the fixed cell, eV": 0.01, "atoms around the guest (x y z from it, Å)": "C 2.10 0.00 0.00; C 0.00 2.10 0.00; C 0.00 0.00 -2.10; C 0.00 0.00 2.10; C 0.00 -2.10 0.00; C -2.10 0.00 0.00; Ti 2.16 2.16 0.00; Ti 2.16 0.00 2.16; Ti 0.00 2.16 2.16; Ti 2.16 0.00 -2.16; Ti 0.00 2.16 -2.16; Ti 2.16 -2.16 0.00; Ti 0.00 -2.16 -2.16; Ti -2.16 0.00 -2.16; Ti -2.16 2.16 0.00; Ti -2.16 -2.16 0.00; Ti 0.00 -2.16 2.16; Ti -2.16 0.00 2.16"}}, "on the C site": {"solution energy, eV": {"against pure C": {"r²SCAN": 3.59, "PBEsol": 3.12, "RPBE": 3.18, "optB86b-vdW": 3.28}, "Ti-rich (where C vacancies cost nothing)": {"r²SCAN": 2.79, "PBEsol": 2.45, "RPBE": 2.68, "optB86b-vdW": 2.42}, "C-rich": {"r²SCAN": 3.59, "PBEsol": 3.12, "RPBE": 3.18, "optB86b-vdW": 3.28}}, "agreement": "r²SCAN, PBEsol, RPBE and optB86b-vdW put its value against pure C from 3.12 to 3.59 eV, a spread of 13% of r²SCAN's value.", "in r²SCAN": {"guest's nearest atoms' distances, Å": {"Ti": [2.33, 2.33, 2.33, 2.33, 2.33, 2.33]}, "guest's Bader charge, e": -0.88, "guest's Bader volume, Å³": 16.0, "guest's moment, μB": 0.0, "relaxation volume, Å³": 11.0, "those distances in the perfect crystal, Å": {"Ti": [2.16, 2.16, 2.16, 2.16, 2.16, 2.16]}, "guest's distance from the site, Å": 0.0, "largest move of a host atom, Å": 0.17, "strain energy of the fixed cell, eV": 0.08, "atoms around the guest (x y z from it, Å)": "Ti -2.33 0.00 0.00; Ti 0.00 -2.33 0.00; Ti 0.00 0.00 2.33; Ti 2.33 0.00 0.00; Ti 0.00 0.00 -2.33; Ti 0.00 2.33 0.00; C -2.18 0.00 -2.18; C -2.18 -2.18 0.00; C 0.00 -2.18 -2.18; C 0.00 2.18 2.18; C 2.18 0.00 2.18; C 2.18 2.18 0.00; C -2.18 0.00 2.18; C 0.00 -2.18 2.18; C -2.18 2.18 0.00; C 2.18 -2.18 0.00; C 0.00 2.18 -2.18; C 2.18 0.00 -2.18"}}, "added, as an interstitial": {"solution energy, eV": {"r²SCAN": 5.2, "PBEsol": 5.24, "RPBE": 5.02, "optB86b-vdW": 5.32}, "agreement": "r²SCAN, PBEsol, RPBE and optB86b-vdW put it from 5.02 to 5.32 eV, a spread of 6% of r²SCAN's value.", "in r²SCAN": {"form": "The guest lies off the sites, 1.86 Å from the nearest.", "guest's nearest atoms' distances, Å": {"C": [1.83, 1.84, 1.84, 1.85], "Ti": [2.25, 2.25, 2.25, 2.25]}, "guest's Bader charge, e": 2.58, "guest's Bader volume, Å³": 3.8, "guest's moment, μB": 0.0, "relaxation volume, Å³": 17.8, "atoms around the guest (x y z from it, Å)": "C 1.05 1.05 -1.07; C -1.07 1.05 1.06; C 1.05 -1.07 1.05; C -1.07 -1.07 -1.07; Ti 1.30 1.30 1.30; Ti -1.31 1.28 -1.31; Ti 1.28 -1.31 -1.31; Ti -1.31 -1.31 1.28", "strain energy of the fixed cell, eV": 0.2}}}, "compared": {"Ti-rich (where C vacancies cost nothing)": {"lowest of these sites": {"r²SCAN": "C site", "PBEsol": "C site", "RPBE": "C site", "optB86b-vdW": "C site"}, "each route's highest saddle over the guest on its lowest site, or in a pair with a vacancy where that lies lower, eV": {"as an interstitial": {"r²SCAN": 5.3, "PBEsol": 5.5, "RPBE": 5.01, "optB86b-vdW": 5.57}, "by Ti vacancies": {"r²SCAN": 9.56, "PBEsol": 9.33, "RPBE": 8.2, "optB86b-vdW": 9.95}, "by C vacancies": {"r²SCAN": 2.2, "PBEsol": 2.18, "RPBE": 1.91, "optB86b-vdW": 2.25}}, "such a pair's depth under the lowest site, with its vacancy paid for and with no clusters, eV": {"on C sites": {"r²SCAN": 0.09, "PBEsol": 0.09, "RPBE": 0.09, "optB86b-vdW": 0.1}}, "lowest of these routes": {"r²SCAN": "by C vacancies", "PBEsol": "by C vacancies", "RPBE": "by C vacancies", "optB86b-vdW": "by C vacancies"}}, "C-rich": {"lowest of these sites": {"r²SCAN": "Ti site", "PBEsol": "Ti site", "RPBE": "Ti site", "optB86b-vdW": "Ti site"}, "each route's highest saddle over the guest on its lowest site, eV": {"as an interstitial": {"r²SCAN": 5.6, "PBEsol": 5.59, "RPBE": 5.17, "optB86b-vdW": 5.51}, "by Ti vacancies": {"r²SCAN": 8.26, "PBEsol": 8.09, "RPBE": 7.35, "optB86b-vdW": 8.17}, "by C vacancies": {"r²SCAN": 4.1, "PBEsol": 3.62, "RPBE": 3.07, "optB86b-vdW": 3.92}}, "lowest of these routes": {"r²SCAN": "by C vacancies", "PBEsol": "by C vacancies", "RPBE": "by C vacancies", "optB86b-vdW": "by C vacancies"}}}, "notes_on_the_results": {"doubts": ["The route by Ti vacancies has doubts, which its own record lists."]}, "run_times": ["r²SCAN relaxation of the perfect supercell, in our DFT code (128 atoms): 61 s on 16 vCPUs (AMD EPYC).", "r²SCAN single points at the full cutoff, on the fine mesh with a search for lower electronic states, and on the coarse mesh, in our DFT code, 5 runs (128 to 129 atoms): 355 to 1,165 s each on 32 vCPUs (AMD EPYC, Intel Xeon).", "single points in PBEsol, RPBE, optB86b-vdW, in our DFT code, 4 runs (128 to 129 atoms): 114 to 286 s each on 8 vCPUs (AMD EPYC, Intel Xeon).", "relaxations of a reference crystal or molecule in each functional, in our DFT code, 8 runs (2 to 8 atoms): 4 to 12 s each on 8 vCPUs (AMD EPYC).", "a search for single sites' forms with the learned potential PET-OMat-S 1.0, which only proposes structures, 2 runs (128 atoms): 78 to 144 s each on 4 vCPUs (AMD EPYC).", "r²SCAN relaxations of one site, in our DFT code, 2 runs (128 atoms): 88 to 192 s each on 8 vCPUs (AMD EPYC).", "a search for forms and paths with the learned potential PET-OMat-S 1.0, which only proposes structures (129 atoms): 951 s on 8 vCPUs (Intel Xeon).", "a stretch of the search for the lowest path, which is many r²SCAN relaxations and elastic bands, in our DFT code (129 atoms): 1,682 s on 16 vCPUs (Intel Xeon).", "single points in HSE06, in our DFT code (129 atoms): 43 s on one H200."]}